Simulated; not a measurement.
{"formula": "La5Te7", "space_group": "C2/m", "property": "electric field gradients and quadrupole couplings", "method": {"name": "r²SCAN+rVV10", "program": "dft", "known_error": "In our tests on 74 crystals, 83 quadrupole couplings of various elements lay typically 10% from the measured ones, and within 25% four times in five, though small ones can be far off."}, "notes": ["The gradients are for atoms at rest. Vzz is the tensor's principal value of largest size. A coupling is the size of eQVzz/h, for the isotope's tabulated quadrupole moment Q (Stone, IAEA, INDC(NDS)-0833, 2021). A site's number counts its element's sites in the structure's order.", "Spin–orbit coupling is left out, which can move the gradients at and beside Te. In our tests it moved some heavy elements' by next to nothing, and Bi's in Bi₂Se₃ by over half."], "caution": "Some of these results are doubtful; see the notes after them.", "structure": {"cell": {"a": 15.017, "b": 4.448, "c": 13.577, "beta": 104.89}, "sites": [["La", "2a", 0, 0, 0], ["La", "4i", 0.1149, 0, 0.4235], ["La", "4i", 0.3008, 0, 0.1893], ["Te", "2d", 0, 0.5, 0.5], ["Te", "4i", 0.0393, 0, 0.7835], ["Te", "4i", 0.2599, 0, 0.6516], ["Te", "4i", 0.3394, 0, 0.9505]], "relaxed_in": "r²SCAN+rVV10", "starting_structure": "a calculated one from the Alexandria database"}, "values": {"sites": {"La1": {"Vzz_1e21_V_per_m2": -4.29, "asymmetry": 0.01, "Vzz_axis": "at 18° to its shortest bond (to Te)", "isotope": "139La", "quadrupole_coupling_size_MHz": 21.4, "highest_NQR_line_MHz": 4.58}, "La2": {"Vzz_1e21_V_per_m2": 1.3, "asymmetry": 0.55, "Vzz_axis": "towards a neighbouring Te", "isotope": "139La", "quadrupole_coupling_size_MHz": 6.48, "highest_NQR_line_MHz": 1.34}, "La3": {"Vzz_1e21_V_per_m2": -6.48, "asymmetry": 0.83, "Vzz_axis": "along b", "isotope": "139La", "quadrupole_coupling_size_MHz": 32.3, "highest_NQR_line_MHz": 6.41}, "Te1": {"Vzz_1e21_V_per_m2": 3.22, "asymmetry": 0.36}, "Te2": {"Vzz_1e21_V_per_m2": -5.87, "asymmetry": 0.64}, "Te3": {"Vzz_1e21_V_per_m2": -6.64, "asymmetry": 0.4}, "Te4": {"Vzz_1e21_V_per_m2": -2.44, "asymmetry": 0.33}}}, "ground_state": {"method": "r²SCAN+rVV10", "program": "dft", "energy_above_hull_meV_per_atom": 42, "magnetic_order": "none"}, "notes_on_the_results": {"notes": ["At Te1, Te2, Te3 and Te4, a coarser mesh of k-points may change the gradient by up to a quarter, or by 0.04 × 10²¹ V/m² where it is small.", "Where the asymmetry is near 1, Vzz's sign and axis say little."]}, "run_times": {"this_property": ["r²SCAN+rVV10 single point with electric field gradients, 2 runs (12 atoms): 21 s (225 k-points) and 38 s (540 k-points) on 16 vCPUs (AMD EPYC)."]}}